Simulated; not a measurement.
{"formula": "Sn2TeAt2", "space_group": "R-3m", "property": "relaxed structure and formation energy", "method": {"name": "r²SCAN+rVV10", "program": "our DFT code", "known_error": "On layered crystals in our tests, it missed measured formation enthalpies by 0.08 eV per atom and volumes by 1.9% on average."}, "notes": ["A learned potential took the relaxation's first steps, and DFT finished it. No distortion of lower symmetry was looked for, except any that an order of spins or orbitals brings, so the crystal may be unstable against one.", "The values with spin–orbit coupling rest on a further run, with no atom moved. All the others leave it out. In our tests on six compounds, our DFT code and VASP differed by 0.01 eV per atom on average in the coupling's effect on the formation energy.", "The hull is built from a list of measured and predicted phases of these elements, in the same method. Most of those were relaxed by a learned potential and then loosely by DFT, which in a few left the potential's cell as it was.", "Our list of phases has no other structure of this formula, so none was compared.", "Nearly all the compounds of At from which the hull is built are copies of like elements' compounds, so a missing competing phase is likelier than usual.", "Spin–orbit coupling, left out unless a result names it, is strong in At. In our r²SCAN tests it raised four astatides' formation energies by 0.2 eV per At atom, lowered KAtF₄'s by as much, and narrowed the astatides' gaps by up to 0.9 eV.", "Astatine has no stable isotope, so this crystal is radioactive.", "Its two gaps alone don't show whether spin–orbit coupling has inverted the bands.", "Without spin–orbit coupling, a narrow gap in r²SCAN+rVV10 of a compound of Sb, Te, Hg or Tl can be too wide as well as too narrow.", "With spin–orbit coupling a gap in r²SCAN+rVV10 is usually too narrow, unless the bands are inverted, so it needn't be nearer the real one than the gap without."], "caution": "Some of these results are doubtful; see the notes after them.", "values": {"formation_energy_eV_per_atom": -0.33, "energy_above_hull_meV_per_atom": 8, "band_gap_eV": 0.68, "gap_is_direct": true, "least_direct_gap_eV": 0.68, "density_g_per_cm3": 6.82, "volume_Å3_per_atom": 38.23, "magnetic_order": "none", "formation_energy_with_spin_orbit_eV_per_atom": -0.274, "band_gap_with_spin_orbit_eV": 0.35, "least_direct_gap_with_spin_orbit_eV": 0.35, "dimensions_of_bonding": 2, "is_polar": false, "nearest_neighbours_Å": {"Sn–Te": 3.17, "Sn–At": 3.26}, "neighbours": {"Sn": "3 Te at 3.17 Å and 3 At at 3.26 Å [SnTe₃At₃ octahedron]", "Te": "6 Sn at 3.17 Å", "At": "3 Sn at 3.26 Å"}, "lowest_mixture_of_other_formulas": [{"formula": "SnAt2", "space_group": "R-3m", "share_of_atoms": 0.6, "formation_energy_eV_per_atom": -0.375, "structure_is_by_analogy": true}, {"formula": "SnTe", "space_group": "Fm-3m", "share_of_atoms": 0.4, "formation_energy_eV_per_atom": -0.283, "structure_is_from": "the Materials Project"}], "energy_above_that_mixture_meV_per_atom": 8}, "structure": {"cell": {"a": 4.508, "c": 32.584}, "sites": [["Sn", "6c", 0, 0, 0.3891], ["Te", "3a", 0, 0, 0], ["At", "6c", 0, 0, 0.2172]], "relaxed_in": "r²SCAN+rVV10", "before_relaxation": {"source": "a guess, made by putting other elements into another crystal's structure, with its cell estimated from like compounds, by learned potentials and a fit to DFT's volumes", "space_group": "R-3m", "cell": {"a": 4.511, "c": 33.99}, "sites": [["Sn", "6c", 0, 0, 0.3877], ["Te", "3a", 0, 0, 0], ["At", "6c", 0, 0, 0.2188]]}}, "notes_on_the_results": {"notes": ["With a gap as narrow as this crystal's, r²SCAN+rVV10 can put the wrong valley lowest, as it does in Ge.", "Through its 3 Te, Sn shares edges with 3 Sn, and corners with 9 Sn (Sn–Te–Sn 90 to 180°). That count leaves out At.", "The strongest bonds, judged by their lengths, form layers, and the shortest contact between those is At–At at 4.20 Å.", "The formation energy is relative to grey Sn, trigonal Te and solid At₂ (a calculated form, as the solid has never been made).", "The relaxed crystal is itself among the listed phases, one built by analogy with a form of Sn₂TeI₂.", "No moments survive from a start with parallel spins.", "The band gap is direct, at Γ."]}, "run_times": {"relaxation_and_ground_state": ["The learned potential PET-MAD, first guess at the structure, which DFT may not use (5 atoms): 12 s on 4 vCPUs (Intel Xeon).", "Our DFT code, r²SCAN+rVV10 single point, 2 runs (5 atoms): 10 s (100 k-points) and 21 s (50 k-points, spin-polarised) on 4 vCPUs (Intel Xeon).", "Our DFT code, r²SCAN+rVV10 relaxation (5 atoms, 100 k-points, 19 steps): 2.6 min on 4 vCPUs (Intel Xeon).", "Our DFT code, r²SCAN+rVV10 relaxation (5 atoms, 256 k-points, 4 steps): 24 s on 16 vCPUs (Intel Xeon).", "Our DFT code, r²SCAN+rVV10 single point with band energies, 2 runs (5 atoms, 121 k-points): 12 s (bands at 15 k-points) and 19 s (bands at 94 k-points) on 4 vCPUs (Intel Xeon).", "Our DFT code, r²SCAN+rVV10+SOC single point with band energies (5 atoms, 100 k-points, bands at 7 k-points): 38 s on 4 vCPUs (Intel Xeon).", "Our DFT code, r²SCAN+rVV10+SOC single point with band energies (5 atoms, 100 k-points, with a search for the band edges over many further k-points): 72 s on 16 vCPUs (Intel Xeon).", "Together these used 43 vCPU-minutes."]}}